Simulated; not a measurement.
{"material": "Sn(100) on B-ended W₂B(001) (CuAl₂ structure)", "family": "metal films on borides", "design": {"metal": "Sn(100)", "substrate": "W2B(001):B"}, "interface": "Sn(100) on B-ended W₂B(001) (CuAl₂ structure)", "metal_structure": "β-tin", "model": "A clean film on a clean face, at 0 K. It is strained to a common cell with at least six of its atoms to a layer, and never to a smaller one or a multiple of that, even where the two lattices match, so it usually meets the face at many different sites. The work of adhesion is the work to part them, or twice the metal's surface energy if that is less. The contact angle follows from it by the Young–Dupré equation.", "method": "r²SCAN+rVV10 with PAW at 450 eV, in the DFT code. The learned potential PET-MAD searched for the face's reconstruction and the film's placing, and DFT relaxed the lowest that it found, with the ceramic's lower half held and the film's outer layers rigid. There is no dipole correction. Each material's crystal and surface energy, and an insulator's band edges, were calculated once beforehand, and aren't among this design's timed runs.", "check_against_measurements": {"summary": "The work of adhesion was compared with published wetting, mostly read at second hand (Samsonov 1973, Passerone 2006 and 2007, and others). Nearly all is of liquid drops, whose works were divided by 0.78, the median ratio of the liquids' measured tensions to the calculated surface energies. On 18 pairs, changes were 1.21 J/m² off, against 1.36 for predicting none. All 18 were calculated to wet fully, though 13 were measured at over 90°, perhaps on oxidised faces. Each value is then twice the metal's surface energy, whatever the substrate. With one disputed pair, Cu on TiB₂, the method is no better than predicting no change. The height is unchecked. Those pairs are all on TiB₂, ZrB₂ and HfB₂, so the other borides are unchecked, as are films of Sb, Bi and compounds.", "properties": {"work of adhesion": {"bar": "missed, with an error in a change of 1.21 J/m² where at most 0.45 was allowed, and 55% of signs right where 80% were needed", "least_change_taken_as_resolved": "1.3 J/m²"}}}, "warnings": ["This face's ending names its highest atoms, or an ionic crystal's highest cation, which needn't make up its whole outer plane."], "work_of_adhesion_J_per_m2": 1.19, "work_to_part_J_per_m2": 1.6, "work_to_part_before_sides_relax_J_per_m2": 1.79, "work_to_part_by_PET_MAD_J_per_m2": 1.28, "given_back_as_sides_relax_J_per_m2": {"film": 0.17, "ceramic": 0.02}, "contact_angle_degrees": 0, "metal_surface_energy_J_per_m2": 0.59, "ceramic_surface_energy_mean_of_both_faces_J_per_m2": 3.58, "first_layer_above_highest_ceramic_atom_angstrom": 1.99, "first_layer_to_nearest_ceramic_atom": {"Sn–W": {"least_angstrom": 2.83, "mean_angstrom": 3.02, "film_atoms": 10, "film_atoms_near_the_least": 8, "near_means_within_angstrom": 0.35}, "Sn–B": {"least_angstrom": 2.35, "mean_angstrom": 2.59, "film_atoms": 10, "film_atoms_near_the_least": 6, "near_means_within_angstrom": 0.35}}, "in_the_top_angstrom_of_a_cell_of_the_bare_face": "2 B and 4 W", "area_angstrom2": 92.4, "film_principal_strains": [0.0556, -0.0539], "angle_as_laid_between_film_shortest_in_plane_bond_and_face_shortest_repeat_degrees": 16.7, "k_mesh": [5, 2, 1], "crystals": ["W₂B is indexed in I4/mcm, with a = 5.551 Å, c = 4.748 Å, as DFT relaxed it. It started from the Crystallography Open Database's entry 1511333, which PET-MAD relaxed first."], "structure_relaxed_by_PET_MAD": {"cell_angstrom": [[5.551, 0.0, 0.0], [0.0, 16.652, 0.0], [0.0, 0.0, 29.818]], "elements": ["W", "W", "W", "W", "W", "W", "W", "W", "W", "W", "W", "W", "B", "B", "B", "B", "B", "B", "W", "W", "W", "W", "W", "W", "W", "W", "W", "W", "W", "W", "B", "B", "B", "B", "B", "B", "W", "W", "W", "W", "W", "W", "W", "W", "W", "W", "W", "W", "B", "B", "B", "B", "B", "B", "W", "W", "W", "W", "W", "W", "W", "W", "W", "W", "W", "W", "B", "B", "B", "B", "B", "B", "Sn", "Sn", "Sn", "Sn", "Sn", "Sn", "Sn", "Sn", "Sn", "Sn", "Sn", "Sn", "Sn", "Sn", "Sn", "Sn", "Sn", "Sn", "Sn", "Sn", "Sn", "Sn", "Sn", "Sn", "Sn", "Sn", "Sn", "Sn", "Sn", "Sn", "Sn", "Sn", "Sn", "Sn", "Sn", "Sn", "Sn", "Sn", "Sn", "Sn"], "positions_angstrom": [[4.522, 1.905, 5.502], [4.522, 7.456, 5.502], [4.522, 13.006, 5.502], [1.036, 3.651, 5.5], [1.036, 9.202, 5.5], [1.036, 14.753, 5.5], [1.902, 1.037, 5.5], [1.902, 6.588, 5.5], [1.902, 12.139, 5.5], [3.643, 4.522, 5.502], [3.643, 10.073, 5.502], [3.643, 15.624, 5.502], [2.777, 2.777, 6.728], [2.777, 8.328, 6.728], [2.777, 13.878, 6.728], [0.0, 0.002, 6.361], [0.0, 5.552, 6.361], [0.0, 11.103, 6.361], [1.798, 4.615, 7.799], [1.798, 10.165, 7.799], [1.798, 15.716, 7.799], [3.756, 0.938, 7.797], [3.756, 6.488, 7.797], [3.756, 12.039, 7.797], [4.614, 3.754, 7.798], [4.614, 9.304, 7.798], [4.614, 14.855, 7.798], [0.937, 1.797, 7.798], [0.937, 7.348, 7.798], [0.937, 12.899, 7.798], [0.0, 0.0, 9.002], [0.0, 5.551, 9.002], [0.0, 11.102, 9.002], [2.775, 2.775, 9.002], [2.775, 8.326, 9.002], [2.775, 13.877, 9.002], [4.606, 1.845, 10.204], [4.605, 7.39, 10.201], [4.612, 12.948, 10.181], [0.946, 3.715, 10.219], [0.934, 9.259, 10.19], [0.945, 14.811, 10.19], [1.84, 0.948, 10.202], [1.843, 6.492, 10.202], [1.85, 12.042, 10.179], [3.713, 4.604, 10.222], [3.713, 10.161, 10.193], [3.701, 15.714, 10.191], [2.768, 2.776, 11.416], [2.768, 8.336, 11.373], [2.776, 13.874, 11.372], [-0.007, -0.01, 11.357], [-0.004, 5.55, 11.39], [0.003, 11.106, 11.356], [1.811, 4.605, 12.61], [1.83, 10.183, 12.544], [1.824, 15.707, 12.571], [3.701, 0.939, 12.569], [3.694, 6.514, 12.562], [3.723, 12.038, 12.544], [4.59, 3.722, 12.607], [4.602, 9.273, 12.568], [4.609, 14.794, 12.54], [0.919, 1.812, 12.567], [0.925, 7.387, 12.569], [0.949, 12.941, 12.546], [-0.031, -0.032, 13.256], [-0.021, 5.576, 13.281], [-0.014, 11.104, 13.285], [2.755, 2.75, 13.286], [2.746, 8.355, 13.255], [2.762, 13.874, 13.29], [3.843, 2.008, 15.444], [3.784, 5.086, 15.204], [3.795, 8.149, 15.41], [2.265, 11.96, 15.085], [3.681, 15.668, 15.122], [1.015, 3.246, 15.211], [1.054, 6.324, 15.448], [0.889, 9.314, 15.126], [-0.511, 13.014, 15.084], [1.038, 16.84, 15.404], [0.768, 0.142, 18.456], [0.829, 3.475, 18.435], [0.788, 6.808, 18.48], [0.719, 10.117, 18.38], [0.708, 13.474, 18.406], [3.552, 1.437, 18.48], [3.603, 4.772, 18.434], [3.554, 8.094, 18.465], [3.487, 11.416, 18.415], [3.49, 14.786, 18.373], [3.545, 2.033, 21.384], [3.545, 5.364, 21.384], [3.545, 8.694, 21.384], [3.545, 12.024, 21.384], [3.545, 15.355, 21.384], [0.77, 2.866, 21.384], [0.77, 6.196, 21.384], [0.77, 9.527, 21.384], [0.77, 12.857, 21.384], [0.77, 16.188, 21.384], [0.77, 0.368, 24.318], [0.77, 3.698, 24.318], [0.77, 7.029, 24.318], [0.77, 10.359, 24.318], [0.77, 13.69, 24.318], [3.545, 1.2, 24.318], [3.545, 4.531, 24.318], [3.545, 7.862, 24.318], [3.545, 11.192, 24.318], [3.545, 14.522, 24.318]]}, "structure_relaxed_by_DFT": {"cell_angstrom": [[5.551, 0.0, 0.0], [0.0, 16.652, 0.0], [0.0, 0.0, 29.818]], "elements": ["W", "W", "W", "W", "W", "W", "W", "W", "W", "W", "W", "W", "B", "B", "B", "B", "B", "B", "W", "W", "W", "W", "W", "W", "W", "W", "W", "W", "W", "W", "B", "B", "B", "B", "B", "B", "W", "W", "W", "W", "W", "W", "W", "W", "W", "W", "W", "W", "B", "B", "B", "B", "B", "B", "W", "W", "W", "W", "W", "W", "W", "W", "W", "W", "W", "W", "B", "B", "B", "B", "B", "B", "Sn", "Sn", "Sn", "Sn", "Sn", "Sn", "Sn", "Sn", "Sn", "Sn", "Sn", "Sn", "Sn", "Sn", "Sn", "Sn", "Sn", "Sn", "Sn", "Sn", "Sn", "Sn", "Sn", "Sn", "Sn", "Sn", "Sn", "Sn", "Sn", "Sn", "Sn", "Sn", "Sn", "Sn", "Sn", "Sn", "Sn", "Sn", "Sn", "Sn"], "positions_angstrom": [[4.522, 1.905, 5.502], [4.522, 7.456, 5.502], [4.522, 13.006, 5.502], [1.036, 3.651, 5.5], [1.036, 9.202, 5.5], [1.036, 14.753, 5.5], [1.902, 1.037, 5.5], [1.902, 6.588, 5.5], [1.902, 12.139, 5.5], [3.643, 4.522, 5.502], [3.643, 10.073, 5.502], [3.643, 15.624, 5.502], [2.777, 2.777, 6.728], [2.777, 8.328, 6.728], [2.777, 13.878, 6.728], [0.0, 0.002, 6.361], [0.0, 5.552, 6.361], [0.0, 11.103, 6.361], [1.798, 4.615, 7.799], [1.798, 10.165, 7.799], [1.798, 15.716, 7.799], [3.756, 0.938, 7.797], [3.756, 6.488, 7.797], [3.756, 12.039, 7.797], [4.614, 3.754, 7.798], [4.614, 9.304, 7.798], [4.614, 14.855, 7.798], [0.937, 1.797, 7.798], [0.937, 7.348, 7.798], [0.937, 12.899, 7.798], [0.0, 0.0, 9.002], [0.0, 5.551, 9.002], [0.0, 11.102, 9.002], [2.775, 2.775, 9.002], [2.775, 8.326, 9.002], [2.775, 13.877, 9.002], [4.603, 1.832, 10.196], [4.602, 7.38, 10.187], [4.616, 12.938, 10.183], [0.952, 3.724, 10.204], [0.952, 9.265, 10.188], [0.96, 14.826, 10.196], [1.833, 0.95, 10.186], [1.831, 6.499, 10.198], [1.845, 12.045, 10.185], [3.722, 4.6, 10.203], [3.729, 10.146, 10.196], [3.724, 15.708, 10.187], [2.782, 2.772, 11.381], [2.781, 8.335, 11.375], [2.788, 13.878, 11.364], [0.006, -0.01, 11.359], [0.006, 5.554, 11.371], [0.012, 11.101, 11.351], [1.819, 4.58, 12.577], [1.833, 10.169, 12.547], [1.829, 15.691, 12.563], [3.713, 0.941, 12.557], [3.706, 6.509, 12.538], [3.747, 12.053, 12.549], [4.59, 3.74, 12.577], [4.6, 9.284, 12.562], [4.606, 14.804, 12.548], [0.934, 1.82, 12.536], [0.941, 7.388, 12.558], [0.976, 12.927, 12.549], [-0.004, -0.013, 13.274], [-0.004, 5.589, 13.304], [0.007, 11.109, 13.293], [2.772, 2.735, 13.309], [2.77, 8.339, 13.283], [2.783, 13.868, 13.301], [3.614, 1.9, 15.495], [3.583, 5.071, 15.183], [3.636, 8.18, 15.467], [2.683, 11.835, 15.161], [3.513, 15.523, 15.172], [0.803, 3.254, 15.182], [0.84, 6.42, 15.493], [0.73, 9.451, 15.175], [-0.092, 13.13, 15.159], [0.866, 16.799, 15.462], [0.728, 0.248, 18.452], [0.778, 3.549, 18.33], [0.732, 6.871, 18.436], [0.606, 10.182, 18.285], [0.593, 13.494, 18.25], [3.505, 1.413, 18.435], [3.553, 4.747, 18.328], [3.502, 8.034, 18.454], [3.369, 11.444, 18.246], [3.38, 14.761, 18.279], [3.505, 2.056, 21.312], [3.505, 5.386, 21.312], [3.505, 8.717, 21.312], [3.505, 12.047, 21.312], [3.505, 15.378, 21.312], [0.729, 2.889, 21.312], [0.729, 6.219, 21.312], [0.729, 9.55, 21.312], [0.729, 12.88, 21.312], [0.729, 16.211, 21.312], [0.729, 0.391, 24.246], [0.729, 3.721, 24.246], [0.729, 7.052, 24.246], [0.729, 10.382, 24.246], [0.729, 13.713, 24.246], [3.505, 1.223, 24.246], [3.505, 4.554, 24.246], [3.505, 7.884, 24.246], [3.505, 11.215, 24.246], [3.505, 14.545, 24.246]]}, "work_of_adhesion_is_capped": "The calculated work to part is larger than the metal's own work of cohesion, so the work of adhesion is the latter. The work to part is the interface's, and a margin of under about 0.1 J/m² doesn't settle which would break first.", "run_times": ["search of a film's placings with PET-MAD (112 atoms): 69 s on 16 vCPUs (AMD EPYC).", "r²SCAN+rVV10 relaxation of a slab, 5 runs (40 to 112 atoms): 72 to 674 s each on 16 vCPUs (AMD EPYC, Intel Xeon)."]}